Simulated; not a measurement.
{"formula": "BaAl4", "space_group": "I4/mmm", "property": "Raman spectrum", "method": {"name": "harmonic modes at Γ, from force constants by perturbation theory in r²SCAN", "program": "The DFT code, with our own scripts for the modes and their symmetries", "known_error": "In our tests on 8 metals, half of 23 measured Raman lines were met within 2.1%, but three were 13 to 15% off."}, "notes": ["The lines' areas aren't calculated.", "The k-points can move a metal's low modes far: in our tests a denser mesh raised one by half in one metal, and made a large imaginary one real in another."], "caution": "Some of these results are doubtful; see the notes after them.", "values": {"lines_allowed_by_symmetry": 4, "strongest_line_cm-1": null, "strongest_line_percent_of_area": null, "strongest_line_efficiency_1e-9_per_cm_per_sr": null, "total_efficiency_1e-9_per_cm_per_sr": null, "lines": [{"frequency_cm-1": 76, "symmetry": "Eg", "kinetic_energy_and_motion": "Al 100%"}, {"frequency_cm-1": 237, "symmetry": "B1g", "kinetic_energy_and_motion": "Al 100%"}, {"frequency_cm-1": 290, "symmetry": "Eg", "kinetic_energy_and_motion": "Al 100%"}, {"frequency_cm-1": 333, "symmetry": "A1g", "kinetic_energy_and_motion": "Al 100%"}], "optical_modes_by_where_symmetry_allows_them": {"Raman": "A1g + B1g + 2Eg", "infrared": "2A2u + 2Eu"}}, "structure": {"cell": {"a": 4.57, "c": 11.315}, "sites": [["Ba", "2a", 0, 0, 0], ["Al", "4d", 0, 0.5, 0.25], ["Al", "4e", 0, 0, 0.3805]], "relaxed_in": "r²SCAN", "starting_structure": "a calculated one from the Materials Project"}, "ground_state": {"method": "r²SCAN", "program": "dft", "energy_above_hull_meV_per_atom": 0, "magnetic_order": "none"}, "notes_on_the_results": {"notes": ["In r²SCAN the crystal has no gap, so any laser would be in resonance.", "A separate calculation of its harmonic spectrum, by frozen waves, found no imaginary mode at its own wavevectors."]}, "run_times": {"this_property": ["r²SCAN DFPT Γ-point phonons with their ground state (5 atoms, 864 k-points): 44 s on 16 vCPUs (AMD EPYC)."]}}